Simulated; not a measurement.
{"formula": "BaMoN3", "space_group": "C2/m", "property": "infrared spectrum", "method": {"name": "r²SCAN, from the harmonic vibrations at Γ and the Born charges", "program": "dft", "known_error": "In our tests of r²SCAN on 200 measured infrared and Raman lines of 41 crystals, half of the frequencies were within 1.6% and nine in ten within 7%, soft ones worst, but no intensity was compared with a measurement."}, "notes": ["By symmetry, the optical modes are 10Ag + 5Bg, seen in Raman spectra alone; and 4Au + 8Bu, seen in infrared spectra alone.", "Only a few kinds of bond are examined in naming a mode's motion, so it may also stretch others.", "The lines are at their harmonic, transverse frequencies. Stability away from Γ wasn't calculated. Intensities are areas, averaged over directions and for a mole of the formula as it's written. A relative one has the largest as 100, and is null where symmetry forbids the line. Brackets give the direction of the field that is absorbed. Only the main shares of the kinetic energy are given."], "structure": {"cell": {"a": 13.652, "b": 3.895, "c": 6.54, "beta": 105.31}, "sites": [["Ba", "4i", 0.1051, 0, 0.3149], ["Mo", "4i", 0.3388, 0, 0.1214], ["N", "4i", 0.1886, 0, 0.9846], ["N", "4i", 0.3534, 0, 0.3976], ["N", "4i", 0.4705, 0, 0.0646]], "relaxed_in": "r²SCAN", "starting_structure": "a calculated one from the Alexandria database"}, "values": {"infrared_active_lines": 12, "strongest_line_cm-1": 461, "its_intensity_km_per_mol": 3971, "total_intensity_km_per_mol": 11599, "highest_polar_longitudinal_frequency_cm-1": 950, "lines": [{"frequency_cm-1": 42, "symmetry": "Bu (⊥ b)", "relative_intensity": 2, "raman_active": false, "kinetic_energy": "N 42%, Ba 37%, Mo 20%"}, {"frequency_cm-1": 73, "symmetry": "Bg", "relative_intensity": null, "raman_active": true, "kinetic_energy": "Ba 91%"}, {"frequency_cm-1": 76, "symmetry": "Ag", "relative_intensity": null, "raman_active": true, "kinetic_energy": "Ba 94%"}, {"frequency_cm-1": 97, "symmetry": "Ag", "relative_intensity": null, "raman_active": true, "kinetic_energy": "Ba 93%"}, {"frequency_cm-1": 108, "symmetry": "Au (∥ b)", "relative_intensity": 0, "raman_active": false, "kinetic_energy": "Ba 47%, Mo 46%"}, {"frequency_cm-1": 122, "symmetry": "Bu (⊥ b)", "relative_intensity": 6, "raman_active": false, "kinetic_energy": "Ba 44%, Mo 30%, N 26%"}, {"frequency_cm-1": 128, "symmetry": "Bg", "relative_intensity": null, "raman_active": true, "kinetic_energy": "Mo 87%"}, {"frequency_cm-1": 199, "symmetry": "Bu (⊥ b)", "relative_intensity": 0, "raman_active": false, "kinetic_energy": "N 61%, Mo 20%, Ba 18%"}, {"frequency_cm-1": 209, "symmetry": "Ag", "relative_intensity": null, "raman_active": true, "kinetic_energy": "N 51%, Mo 48%"}, {"frequency_cm-1": 225, "symmetry": "Ag", "relative_intensity": null, "raman_active": true, "kinetic_energy": "Mo 64%, N 26%"}, {"frequency_cm-1": 296, "symmetry": "Au (∥ b)", "relative_intensity": 28, "raman_active": false, "kinetic_energy": "N 87%", "motion": "shifts N₂ groups"}, {"frequency_cm-1": 298, "symmetry": "Ag", "relative_intensity": null, "raman_active": true, "kinetic_energy": "N 80%, Mo 19%"}, {"frequency_cm-1": 326, "symmetry": "Bu (⊥ b)", "relative_intensity": 4, "raman_active": false, "kinetic_energy": "N 89%"}, {"frequency_cm-1": 331, "symmetry": "Au (∥ b)", "relative_intensity": 6, "raman_active": false, "kinetic_energy": "N 96%"}, {"frequency_cm-1": 342, "symmetry": "Ag", "relative_intensity": null, "raman_active": true, "kinetic_energy": "N 77%, Mo 22%"}, {"frequency_cm-1": 345, "symmetry": "Bg", "relative_intensity": null, "raman_active": true, "kinetic_energy": "N 94%"}, {"frequency_cm-1": 396, "symmetry": "Ag", "relative_intensity": null, "raman_active": true, "kinetic_energy": "N 73%, Mo 27%"}, {"frequency_cm-1": 432, "symmetry": "Bu (⊥ b)", "relative_intensity": 41, "raman_active": false, "kinetic_energy": "N 90%"}, {"frequency_cm-1": 461, "symmetry": "Bu (⊥ b)", "relative_intensity": 100, "raman_active": false, "kinetic_energy": "N 80%, Mo 20%", "motion": "stretches Mo–N"}, {"frequency_cm-1": 475, "symmetry": "Au (∥ b)", "relative_intensity": 48, "raman_active": false, "kinetic_energy": "N 95%", "motion": "stretches Mo–N"}, {"frequency_cm-1": 483, "symmetry": "Bg", "relative_intensity": null, "raman_active": true, "kinetic_energy": "N 96%", "motion": "turns N₂ groups"}, {"frequency_cm-1": 639, "symmetry": "Ag", "relative_intensity": null, "raman_active": true, "kinetic_energy": "N 99%", "motion": "stretches Mo–N"}, {"frequency_cm-1": 655, "symmetry": "Bg", "relative_intensity": null, "raman_active": true, "kinetic_energy": "N 99%", "motion": "stretches Mo–N"}, {"frequency_cm-1": 674, "symmetry": "Bu (⊥ b)", "relative_intensity": 7, "raman_active": false, "kinetic_energy": "N 91%", "motion": "shifts N₂ groups"}, {"frequency_cm-1": 851, "symmetry": "Bu (⊥ b)", "relative_intensity": 49, "raman_active": false, "kinetic_energy": "N 90%", "motion": "stretches Mo–N"}, {"frequency_cm-1": 908, "symmetry": "Ag", "relative_intensity": null, "raman_active": true, "kinetic_energy": "N 88%", "motion": "stretches Mo–N"}, {"frequency_cm-1": 1231, "symmetry": "Ag", "relative_intensity": null, "raman_active": true, "kinetic_energy": "N 100%", "motion": "stretches N–N"}]}, "ground_state": {"method": "r²SCAN", "program": "dft", "energy_above_hull_meV_per_atom": 68, "magnetic_order": "none"}, "notes_on_the_results": {"notes": ["The Born charges, as means over directions and each element's atoms, are 2.95 for Ba, 6.81 for Mo and −3.25 for N. A line's dipole needn't follow from the mean Born charges, since their principal values run from 2.21 to 3.92 for Ba, from 3.64 to 10.07 for Mo and from −6.34 to −0.74 for N.", "The remaining notes are on the crystal's structure and ground state.", "At its size, the gap in r²SCAN is typically 20 to 40% too narrow, by our tests, and can be under half the real one."]}, "run_times": {"this_property": ["r²SCAN DFPT Γ-point phonons, permittivity and Born charges with their ground state (10 atoms, 240 k-points, further k-points of its own for the field's response): 91 s on 16 vCPUs (Intel Xeon).", "r²SCAN DFPT Γ-point phonons with their ground state (10 atoms, 972 k-points): 2.4 min on 16 vCPUs (Intel Xeon).", "Together these used 62 vCPU-minutes."]}}